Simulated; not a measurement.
{"formula": "V3GeN", "space_group": "Cmcm", "property": "orbital make-up of the electronic states", "method": {"name": "r²SCAN, with Löwdin's projections of the states", "program": "our DFT code", "known_error": "In our tests on 61 crystals, our DFT code and VASP agreed within 0.05 eV on a centre and 1 point on a share nine times in ten, but another choice of orbitals often changes a share by 10 to 60% of itself, and typically moves a centre by 0.1 eV, or by 0.3 for an early metal's d and 0.7 for a metal's p."}, "notes": ["Our DFT code projects the states on free atoms' orbitals, made orthogonal by Löwdin's method, and our own script averages over energy, so counts and shares are approximate.", "A shell's centre is the mean energy of the middle 80% of its filled states, over all its element's atoms, and its marks are the means around their 10% and 90% points. Its count includes its share of the bonds, so a formally empty shell has one too.", "What a shell has below the lowest energy that is counted, as in the 2s bands of N, O and F, is left out, so its count can be short.", "Energies are from the Fermi level, and states are counted down to −12 eV, or −17 for Ge 4s. A shell may have gaps between its marks, so its centre is a mean and needn't be a level. Weight in a distant band can pull a mark far out, and the centre too.", "Densities of states are of both spins, and are converged to about 5%, except beside narrow peaks and in dips. Those at the Fermi level are averaged over about 0.1 eV, so beside a steep edge they take in its tail.", "The rest of the states lies in shells that aren't named, such as most elements' outer s, or in no orbital, as between the atoms. Most metals' empty p shells aren't projected on, so their neighbours' counts and shares take in part of that weight."], "structure": {"cell": {"a": 3.031, "b": 10.037, "c": 7.709}, "sites": [["V", "4c", 0, 0.0358, 0.25], ["V", "8f", 0, 0.3734, 0.0459], ["Ge", "4c", 0, 0.742, 0.25], ["N", "4a", 0, 0, 0]], "relaxed_in": "r²SCAN", "starting_structure": "a calculated one from the Materials Project"}, "values": {"filled_shells": {"V 3d": {"electrons_per_atom": 3.9, "centre_eV": -2.38, "lower_mark_eV": -6.3, "upper_mark_eV": -0.4}, "Ge 4s": {"electrons_per_atom": 1.4, "centre_eV": -9.93, "lower_mark_eV": -11.2, "upper_mark_eV": -6.4}, "Ge 4p": {"electrons_per_atom": 3.1, "centre_eV": -3.95, "lower_mark_eV": -6.6, "upper_mark_eV": -2.1}, "N 2p": {"electrons_per_atom": 4.1, "centre_eV": -6.43, "lower_mark_eV": -7.4, "upper_mark_eV": -4.7}}, "states_at_the_fermi_level_per_eV_per_atom": 0.73, "mean_states_per_eV_per_atom_in_ranges_from_the_fermi_level": {"−1.5 to 0 eV": 0.6, "−0.3 to 0 eV": 0.63, "0 to 0.3 eV": 0.75, "0 to 1.5 eV": 1.07}, "shares_at_the_fermi_level_percent": {"V 3d": 91, "Ge 4p": 3, "N 2p": 2, "the rest": 3}, "states_at_the_fermi_level_per_eV_per_atom_of_its_element": {"V 3d": 1.11, "Ge 4s": 0.014, "Ge 4p": 0.12, "N 2p": 0.087}}, "ground_state": {"method": "r²SCAN", "program": "our DFT code", "energy_above_hull_meV_per_atom": 15, "magnetic_order": "none"}, "notes_on_the_results": {"notes": ["Within 1.5 eV of the Fermi level the density of states, per eV and atom and averaged over about 0.1 eV, is highest (1.43) at the upper end of that range. Within 1.5 eV of the Fermi level it is lowest (0.56) at −1.30 eV."]}, "run_times": {"this_property": ["Our DFT code, r²SCAN single point with density of states (10 atoms, 720 k-points, 4,761-point k-mesh for the density of states): 35 s on 16 vCPUs (Intel Xeon)."]}}